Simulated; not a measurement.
{"step": "Si–H → bare Si + H on a nearby anion", "site": "a dangling bond on Si, backed by two Ge and one O", "place": "0.4 Å into the Si₀.₇₅Ge₀.₂₅ from interface 4, the lower (001) face of Si₀.₇₅Ge₀.₂₅ under SiO₂", "stack": "HfO₂/SiO₂ on Si₀.₇₅Ge₀.₂₅(001)", "series": ["H that leaves one passivated site, to end on a nearby anion (at H114, a dangling bond on Si, backed by two Ge and one O) in a stack of HfO₂/SiO₂ on Si₀.₇₅Ge₀.₂₅(001), by the charge", "the step X–H → bare X + H on a nearby anion (X is the site's own atom), at the dangling bonds in a stack of HfO₂/SiO₂ on Si₀.₇₅Ge₀.₂₅(001)", "X–H → bare X + H on a nearby anion (X is the site's own atom), at the dangling bond that H114 leaves in a stack of HfO₂/SiO₂ on Si(001), and in stacks of the same bonding, by the channel's share of Ge"], "model": "The clean cell has 289 atoms and is 10.9 × 10.9 Å in the plane. It repeats 16 Å of Si₀.₇₅Ge₀.₂₅, 6 Å of amorphous SiO₂, 10 Å of amorphous HfO₂ and 6 Å of amorphous SiO₂, with no vacuum. The cell is a periodic stack of 16 Å of Si₀.₇₅Ge₀.₂₅(001), at Si's r²SCAN lattice in the plane, and 10 Å of amorphous HfO₂, of about 9.5 g/cm³, with 6 Å of amorphous SiO₂ between them on each side. The alloy is ordered, and its outermost plane on each face is all Si. The channel's two faces have 24 Si–O and 4 Si–H bonds, and 2 Si–Si between their own atoms. The film has just enough oxygen to close every shell. The learned potentials NEP89 and PET-MAD melted the film and cooled it over about 160 ps, with restraints that kept the faces' chosen bonds, the layers and a small dipole, and kept it from crystallising. It was chosen from several such quenches for a clean gap and a weak field in the channel, in r²SCAN, as HfO₂/SiO₂ on Si(001), whose elements were then changed. r²SCAN made and undid 12 defects in it, to let it settle, and relaxed its atoms and its period. A real interface has many local structures, and this is only one model.", "method": "Plane-wave PAW DFT in our DFT code, with waves that fade out about a cutoff of 510 eV and end at 561, the one k-point (¼, ¼, ¼) and 0.01 eV of Gaussian smearing. A model of springs sketched routes for this step, with its possible partners and the sides from which they meet. A learned potential followed those, and proposed 3 routes. The meta-GGA r²SCAN took a single point at each one's top, and relaxed the ends of each, with all atoms free in a fixed lattice. It ran a climbing-image nudged elastic band of five inner images on 1 of them. The screened hybrid HSE06 then relaxed that route's ends and band again. The values in the double range-separated hybrid HISS are single points on HSE06's structures. The values in the GGA RPBE are single points on r²SCAN's structures. The periodic images of each stage's fitted dipole are removed by this study's own model of layered dielectrics. Every functional's start, top and end were solved with a search for lower electronic states. This is one step at one site of one model, and another mechanism can be lower. The energies have no vibrations, tunnelling or temperature.", "known_errors": "Against 10 measured activation energies of H₂'s reaction with dangling bonds and of the H's loss, with zero-point terms, HSE06 was 0.35 eV off on average (16% of their size). That missed our marks, but beat predicting no change between like cases. The others' mean misses were: HISS 0.36 eV (17%), r²SCAN 0.39 eV (18%). At the Si and Ge of a channel, its barriers counted from H₂ in the gas were on average 0.33 eV too low (21%), and its energies to free an H atom 0.48 eV too high (18%). Some of the measured barriers count from H₂ dissolved in the oxide, which could move that first error by 0.1 eV (6%) either way. Those are all in Si, SiGe, SiC or SiO₂, and no other material's, passivant's or step's energy was checked. In 162 cases drawn at random, a wider search from another seed found a top over 0.1 eV lower in r²SCAN for 11, by up to 1.05 eV (65% of its barrier). In 124 cases, VASP's r²SCAN barrier on the same structures differed by 0.01 eV on average (0.9%).", "notes": ["In r²SCAN the end lies under 0.03 eV below the top, and so is hardly a minimum.", "In r²SCAN another route's end, with the products placed otherwise, lies 0.62 eV under this one's, so the barrier from there is that much higher.", "In RPBE the top's final energy lies 0.02 eV under an end's, which stands for it."], "conventions": "The reaction energy is the end's less the start's. Each is this route's own local minimum, with the reactants or the products side by side, and their lowest form can lie well under it. Atoms keep their numbers in the clean stack, but for added ones and the site's own H, which follow those, and z runs across the layers. Each near atom is given in one periodic image, so a bond may cross the cell's edge. An IAO charge is an atom's charge in our DFT code's intrinsic atomic orbitals.", "bonds_in_HSE06": {"broken": ["Si4–H290"], "formed": ["O115–H290"]}, "barrier_eV": {"HSE06": 2.6, "HISS": 2.9, "r²SCAN": 2.6, "RPBE": 2.29}, "reverse_barrier_eV": {"HSE06": 0.05, "HISS": 0.1, "r²SCAN": 0.01, "RPBE": 0.0}, "reaction_energy_eV": {"HSE06": 2.55, "HISS": 2.8, "r²SCAN": 2.59, "RPBE": 2.29}, "agreement_of_the_functionals": {"spread_of_the_barrier": "0.61 eV, or 23% of HSE06's barrier", "all_give_the_reaction_energy_one_sign": true}, "paths": {"HSE06": {"distance_along_it_angstrom": [0.0, 0.42, 0.93, 1.49, 1.95, 2.44, 2.94], "uncorrected_energy_eV": [0.0, 0.02, 0.13, 0.54, 1.56, 2.61, 2.56], "lengths_angstrom": {"Si4–H290": [1.49, 1.49, 1.49, 1.52, 1.75, 2.22, 2.55], "O115–H290": [3.12, 3.0, 2.71, 2.26, 1.75, 1.16, 1.02]}}, "r²SCAN": {"distance_along_it_angstrom": [0.0, 0.5, 0.96, 1.47, 1.95, 2.45, 2.71], "uncorrected_energy_eV": [0.0, 0.03, 0.15, 0.56, 1.74, 2.61, 2.61], "lengths_angstrom": {"Si4–H290": [1.49, 1.49, 1.49, 1.53, 1.82, 2.3, 2.48], "O115–H290": [3.12, 2.95, 2.67, 2.24, 1.7, 1.12, 1.05]}}}, "hydrogen's_vibrations_in_r²SCAN": {"moving_atoms_with_all_others_held": ["H290"], "harmonic_modes_per_cm": {"start": [638, 737, 2147], "top": [842, 918, 1276], "end": [769, 1248, 2053]}, "note": "The top's unstable mode needs atoms that are held here, so it isn't among these, and the top's zero-point term keeps a mode too many.", "zero_point_energy_to_add_eV": {"barrier": {"H": -0.03, "D": -0.021}, "reverse_barrier": {"H": -0.064, "D": -0.045}, "reaction_energy": {"H": 0.034, "D": 0.024}}}, "rates": {"about": "Estimates as (kT/h) exp(−barrier/kT), with any zero-point term above, and with no entropy or tunnelling. They are for atoms that already lie as at that end, so the supply of a reactant isn't in them. A barrier under 0.15 eV has none, nor has a path with no top between its ends, or an end that is held or that lies over a dip. The isotope ratio is from the harmonic partition functions of the modes above. An error of 0.1 eV is a factor of 18 at 125 °C, and of 6 at 400 °C.", "forward at 125 °C": {"log10_per_second": {"HSE06": -19.6, "HISS": -23.4, "r²SCAN": -19.6, "RPBE": -15.7}, "spread_in_decades": 7.7, "rate_over_that_with_D_for_every_moving_H": 1.3}, "forward at 400 °C": {"log10_per_second": {"HSE06": -6.1, "HISS": -8.3, "r²SCAN": -6.1, "RPBE": -3.8}, "spread_in_decades": 4.5, "rate_over_that_with_D_for_every_moving_H": 1.2}}, "electrons_in_HSE06": {"gap of Si₀.₇₅Ge₀.₂₅, eV": 0.91, "start": {"iao_charges": {"H290": -0.11, "Si4": 0.73, "O115": -0.9}}, "top": {"iao_charges": {"H290": 0.27, "Si4": 0.32, "O115": -0.76}, "localised orbitals over the valence edge of Si₀.₇₅Ge₀.₂₅": [{"eV": -0.55, "spin": "both", "filling": 1.0, "largest_shares": {"Si4": 0.18, "H290": 0.12, "Ge15": 0.08, "Ge10": 0.05}}]}, "end": {"iao_charges": {"H290": 0.36, "Si4": 0.23, "O115": -0.74}, "localised orbitals over the valence edge of Si₀.₇₅Ge₀.₂₅": [{"eV": -0.26, "spin": "both", "filling": 1.0, "largest_shares": {"Si4": 0.3, "H290": 0.11, "Ge10": 0.09, "Ge15": 0.08}}]}}, "ends_in_HSE06": {"start": [{"atom": "H290", "bonds_angstrom": {"Si4": 1.486}}, {"atom": "Si4", "bonds_angstrom": {"H290": 1.486, "O110": 1.632, "Ge10": 2.356, "Ge15": 2.364}, "bond_angles_degrees": [103.5, 105.2, 109.0, 111.7, 112.3, 114.4]}, {"atom": "O115", "bonds_angstrom": {"Si185": 1.605, "Si5": 1.643}, "bond_angles_degrees": [139.9]}], "end": [{"atom": "H290", "bonds_angstrom": {"O115": 1.023}}, {"atom": "Si4", "bonds_angstrom": {"O110": 1.699, "Ge15": 2.406, "Ge10": 2.407}, "bond_angles_degrees": [95.3, 96.2, 101.9]}, {"atom": "O115", "bonds_angstrom": {"H290": 1.023, "Si185": 1.709, "Si5": 1.828}, "bond_angles_degrees": [111.0, 112.6, 131.4]}]}, "near_atoms_in_HSE06_angstrom": {"start": {"H290": [-1.2, -1.08, -0.25], "O115": [1.13, 1.0, -0.28], "Si4": [-1.85, -1.65, 0.96], "Si185": [0.83, 1.46, -1.78], "Si5": [1.58, 1.64, 1.17], "O152": [-0.78, 1.78, -1.84], "O199": [1.28, 0.28, -2.79], "Si14": [2.6, -0.11, 2.31], "Si13": [-0.24, 2.62, 2.29], "Ge15": [-0.33, -2.87, 2.3], "O161": [1.82, 2.71, -2.08], "Ge10": [-3.09, -0.1, 2.22], "O110": [-2.97, -2.74, 0.48], "O108": [2.4, -2.91, 0.82], "Si228": [-1.87, 3.0, -1.96], "Si8": [3.56, -1.78, 0.88], "O118": [3.83, -1.47, -0.72], "Si18": [-1.62, 1.22, 3.61], "Si7": [1.29, -4.06, 1.08], "Si6": [3.21, 3.41, 1.17], "H116": [3.7, 3.84, -0.15], "Si3": [-3.92, -3.98, 0.96], "O155": [-3.56, -3.06, -2.53], "Si19": [-4.4, -1.53, 3.64], "Si20": [-1.59, -4.24, 3.78]}, "top, those over 0.1 Å from the start": {"H290": [0.0, 0.0, 0.0], "O115": [0.82, 0.79, -0.22], "Si4": [-1.53, -1.39, 0.8], "Si185": [0.73, 1.39, -1.81], "O161": [1.82, 2.58, -1.93], "Ge10": [-2.99, -0.11, 2.2], "O110": [-2.69, -2.56, 0.36], "Si3": [-3.67, -3.75, 0.88]}, "end, those over 0.1 Å from the start": {"H290": [0.23, 0.14, -0.06], "O115": [0.93, 0.86, -0.26], "Si4": [-1.61, -1.45, 0.72], "O161": [1.85, 2.63, -1.95], "Ge10": [-3.0, -0.15, 2.18], "O110": [-2.79, -2.62, 0.38], "Si3": [-3.75, -3.82, 0.9]}}, "run_times": ["r²SCAN relaxation in our DFT code (289 atoms): 197 s on 16 vCPUs (AMD EPYC).", "r²SCAN single point with a search for lower states in our DFT code, 4 runs (289 atoms): 242 to 1,257 s each on 32 vCPUs (AMD EPYC, Intel Xeon).", "sketches of the reaction's routes from a model of springs: 5 s on 2 vCPUs (AMD EPYC).", "searches for saddles and their ends with a learned potential, and not DFT (289 atoms): 17 s on one shared H100.", "r²SCAN single point in our DFT code, 3 runs (289 atoms): 119 to 198 s each on 16 vCPUs (Intel Xeon).", "r²SCAN relaxation of a reaction's end in our DFT code, 6 runs (289 atoms): 237 to 385 s each on 16 vCPUs (AMD EPYC, Intel Xeon).", "r²SCAN elastic band in our DFT code (289 atoms): 973 s on 32 vCPUs (AMD EPYC).", "HSE06 relaxation in our DFT code (289 atoms): 642 s on 32 vCPUs (AMD EPYC).", "HSE06 single point with a search for lower states in our DFT code (289 atoms): 87 s on one H200.", "HSE06 relaxation of a reaction's end in our DFT code, 2 runs (289 atoms): 25 to 30 s each on one H100.", "HSE06 elastic band in our DFT code (289 atoms): 144 s on one H100.", "HSE06 single point with a search for lower states in our DFT code, 3 runs (289 atoms): 81 to 90 s each on one H100.", "HISS single point with a search for lower states in our DFT code, 4 runs (289 atoms): 101 to 114 s each on one H100.", "RPBE single point with a search for lower states in our DFT code, 4 runs (289 atoms): 91 to 407 s each on 32 vCPUs (AMD EPYC, Intel Xeon).", "r²SCAN displacements of hydrogen in our DFT code, 3 runs (289 atoms): 430 to 815 s each on 16 vCPUs (Intel Xeon)."]}